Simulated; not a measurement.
{"formula": "CaLa2Pd", "space_group": "Cmcm", "property": "plasma frequency and Fermi velocity", "method": {"name": "r²SCAN", "program": "The DFT code and BoltzTraP2 26.3.1", "known_error": "In our tests on 28 metals, its plasma frequencies missed the measured ones by 13% in the median and were mostly too high, most of all in the magnets Fe and FeSn, at 1.7 and 2.6 times the measured."}, "notes": ["BoltzTraP2 interpolated the bands from 970 irreducible k-points. The sums over the Fermi surface are at 300 K, without spin–orbit coupling. The plasma frequency is Drude's, unscreened. All electrons are taken to have one mean free path λ, which isn't calculated. Correlations that make electrons heavier are left out.", "These are the figures of the magnetic order that is given, and can change much with that order.", "The remaining notes are on the crystal's structure and ground state.", "r²SCAN can give a metal moments that are too large, or that the real one lacks, and can choose the wrong order."], "structure": {"cell": {"a": 4.058, "b": 12.731, "c": 10.075}, "sites": [["Ca", "4c", 0, 0.0814, 0.25], ["La", "8f", 0, 0.3584, 0.0643], ["Pd", "4c", 0, 0.7699, 0.25]], "relaxed_in": "r²SCAN", "starting_structure": "a calculated one from the Alexandria database"}, "values": {"plasma_frequency_eV": 2.45, "rms_fermi_velocity_1e5_m_per_s": 2.88, "resistivity_times_mean_free_path_1e-16_ohm_m2": 25.6, "lowest_plasma_frequency_eV": 2.04, "highest_plasma_frequency_eV": 2.96, "resistivity_times_mean_free_path_along_best_axis_1e-16_ohm_m2": 18.8, "resistivity_times_mean_free_path_along_worst_axis_1e-16_ohm_m2": 34.8, "spin_polarisation_of_current_percent": 3}, "ground_state": {"method": "r²SCAN", "program": "dft", "energy_above_hull_meV_per_atom": 55, "magnetic_order": "ferromagnetic", "kind_of_order_is_decided_in_this_method": false}, "notes_on_the_results": {"notes": ["The plasma frequency is 2.96 eV along a, 2.25 along c and 2.04 along b, with a root mean square of 2.45.", "The resistivity times λ is 18.8 × 10⁻¹⁶ Ω m² along a, 28.3 along c and 34.8 along b, with a harmonic mean of 25.6.", "The mean plasma frequency is 1.76 eV for the majority spin and 1.70 eV for the minority spin, which add in squares. In these sums the two spins have 0.35 and 0.55 states per eV and atom, with root-mean-square velocities of 3.33 and 2.55 × 10⁵ m/s. With one relaxation time, the current's spin polarisation is 3%, in favour of the majority spin."]}, "run_times": {"this_property": ["r²SCAN single point with band energies, 8 runs (8 atoms, 384 k-points, spin-polarised): from 28 s (bands at 144 k-points) to 90 s (bands at 485 k-points) on 16 vCPUs, summing to 7.8 min.", "BoltzTraP2, band interpolation and Boltzmann transport, 4 runs (8 atoms, 14 bands): from 4 s (66 irreducible k-points) to 7 s (970 irreducible k-points) on 4 vCPUs (AMD EPYC), summing to 22 s.", "Together these used 2.1 vCPU-hours."]}}